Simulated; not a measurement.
{"formula": "KTl2NpCl8", "space_group": "P2/m", "property": "band gap", "method": {"name": "HSE06, without phonons or spin–orbit coupling", "program": "dft", "known_error": "We have no test on such magnets, and in our tests on four magnetic dioxides of actinides HSE06 missed the measured gap by 0.3 eV on average."}, "notes": ["The least direct gap is taken within one spin.", "Spin–orbit coupling, which is left out, may narrow or close this gap.", "In our tests on 202 insulators with thallium, it took 0.15 eV off the gap in the median, and up to 1.0.", "HSE06 with spin–orbit coupling isn't set up here for magnets.", "Coordinates of k are in the reciprocal axes of the conventional cell.", "The remaining notes are on the crystal's structure and ground state.", "A partly filled 5f shell has several states in r²SCAN, and a calculation can end in one that is up to 0.1 eV per atom above the lowest, with another gap and another ranking of the magnetic orders.", "The ground state's moments on neptunium are the spins alone, without the orbital moments that spin–orbit coupling brings. The real moments on neptunium, and their order, may be quite different, or they may vanish.", "r²SCAN+rVV10 can give a metal moments that are too large, or that the real one lacks, and can choose the wrong order."], "caution": "The crystal's structure or ground state is in some doubt; see the notes after the results.", "structure": {"cell": {"a": 6.599, "b": 8.95, "c": 6.604, "beta": 91.59}, "sites": [["K", "1a", 0, 0, 0], ["Tl", "2l", 0.5, 0.2456, 0.5], ["Np", "1b", 0, 0.5, 0], ["Cl", "2m", 0.3829, 0, 0.2611], ["Cl", "2n", 0.3392, 0.5, 0.2103], ["Cl", "4o", 0.1273, 0.289, 0.7624]], "relaxed_in": "r²SCAN+rVV10", "starting_structure": "a calculated one from the Alexandria database"}, "values": {"band_gap_eV": 0.49, "gap_type": "indirect", "valence_top_at": "zone-boundary point k = (0, 0.5, 0.5)", "conduction_bottom_at": "zone-boundary point k = (0.5, 0.5, −0.5)", "least_direct_gap_eV": 0.55, "least_direct_gap_at": "zone-boundary point k = (0.5, 0.5, −0.5)", "band_gap_with_spin_orbit_eV": null}, "ground_state": {"method": "r²SCAN+rVV10", "program": "dft", "energy_above_hull_meV_per_atom": 112, "band_gap_eV": 0.0, "band_gap_with_spin_orbit_eV": 0.0, "magnetic_order": "ferromagnetic"}, "notes_on_the_results": {"notes": ["Both edges belong to the majority spin.", "HSE06 was started in more than one way, since it can stay in whichever state of an open shell it begins with.", "The run that is given began from a filling of the orbitals that a search in PBEsol+U had found, with a U on the d or f orbitals in its semilocal first stage alone.", "It ends 13 meV per atom below the state that HSE06 reaches from r²SCAN+rVV10's moments alone, on the same structure.", "The remaining notes are on the crystal's structure and ground state.", "The crystal's strongest bonds, judged by their lengths, formed layers before its relaxation, and now form a three-dimensional network.", "r²SCAN puts the filled 5f levels of neptunium too high and the empty ones too low, which can close a gap, and then makes its magnetic order unreliable. Such salts are usually insulators, so the real crystal may well have a gap."]}, "run_times": {"this_property": ["HSE06 single point with band energies, 2 runs (12 atoms, 45 k-points, spin-polarised): 12 min (bands at 7 k-points) and 16 min (bands at 8 k-points) on 16 vCPUs (Intel Xeon).", "HSE06 single point with band energies (12 atoms, 45 k-points, bands at 8 k-points, spin-polarised): 4.5 min on 32 vCPUs (Intel Xeon).", "PBEsol+U single point, 2 runs (12 atoms, 8 k-points, spin-polarised): 16 s to 3.2 min each on 4 vCPUs (Intel Xeon).", "PBEsol+U search for the lowest filling of the orbitals (12 atoms, 8 k-points, spin-polarised, light settings): 5.1 min on 4 vCPUs (Intel Xeon).", "Together these used 10 vCPU-hours."]}}